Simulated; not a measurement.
{"formula": "K2Li4AsP", "space_group": "Pmm2", "property": "orbital make-up of the electronic states", "method": {"name": "r²SCAN, with Löwdin's projections of the states", "program": "our DFT code", "known_error": "In our tests on 61 crystals, our DFT code and VASP agreed within 0.05 eV on a centre and 1 point on a share nine times in ten, but another choice of orbitals often changes a share by 10 to 60% of itself, and typically moves a centre by 0.1 eV, or by 0.3 for an early metal's d and 0.7 for a metal's p."}, "notes": ["Our DFT code projects the states on free atoms' orbitals, made orthogonal by Löwdin's method, and our own script averages over energy, so counts and shares are approximate.", "A shell's centre is the mean energy of the middle 80% of its filled states, over all its element's atoms, and its marks are the means around their 10% and 90% points. Its count includes its share of the bonds, so a formally empty shell has one too.", "Energies are from the valence-band top, and states are counted down to −17 eV. A shell may have gaps between its marks, so its centre is a mean and needn't be a level. Weight in a distant band can pull a mark far out, and the centre too.", "The shares of the highest filled and the lowest empty state are means over any states that are degenerate with them. Those within 0.3 eV can differ, since a flatter band nearby can outweigh that state.", "The remaining notes are on the crystal's structure and ground state.", "The gap in r²SCAN is typically 20 to 30% too narrow, by our tests."], "caution": "Some of these results are doubtful; see the notes after them.", "values": {"filled_shells": {"K 3p": {"electrons_per_atom": 6.0, "centre_eV": -14.8, "lower_mark_eV": -14.9, "upper_mark_eV": -14.7}, "As 4s": {"electrons_per_atom": 1.7, "centre_eV": -9.33, "lower_mark_eV": -9.4, "upper_mark_eV": -8.8}, "As 4p": {"electrons_per_atom": 4.9, "centre_eV": -1.19, "lower_mark_eV": -2.1, "upper_mark_eV": -0.5}, "P 3p": {"electrons_per_atom": 4.9, "centre_eV": -1.26, "lower_mark_eV": -2.1, "upper_mark_eV": -0.6}}, "shares_within_0.3_eV_of_the_valence_band_top_percent": {"As 4p": 58, "P 3p": 36, "the rest": 5}, "shares_within_0.3_eV_of_the_conduction_band_bottom_percent": {"As 4s": 11, "P 3p": 4, "As 4p": 4, "the rest": 81}, "shares_of_the_highest_filled_state_percent": {"As 4p": 60, "P 3p": 38, "the rest": 3}, "shares_of_the_lowest_empty_state_percent": {"As 4s": 13, "P 3p": 1, "As 4p": 1, "the rest": 84}}, "structure": {"cell": {"a": 4.381, "b": 6.604, "c": 6.213}, "sites": [["K", "1a", 0, 0, 0], ["K", "1d", 0.5, 0.5, 0.1963], ["Li", "2g", 0, 0.1909, 0.4978], ["Li", "2h", 0.5, 0.3007, 0.688], ["As", "1b", 0, 0.5, 0.7563], ["P", "1c", 0.5, 0, 0.4391]], "relaxed_in": "r²SCAN", "starting_structure": "a calculated one from the Open Quantum Materials Database"}, "ground_state": {"method": "r²SCAN", "program": "our DFT code", "energy_above_hull_meV_per_atom": 5, "magnetic_order": "none"}, "notes_on_the_results": {"notes": ["The highest energy at which K 3p holds most of the states is −14.72 eV, and the next band begins 5.20 eV above that.", "The rest of the states lies in shells that aren't named, such as most elements' outer s, or in no orbital, as between the atoms. At the conduction-band bottom it is so large that the named shells are a poor description. Most metals' empty p shells aren't projected on, so their neighbours' counts and shares take in part of that weight."]}, "run_times": {"this_property": ["Our DFT code, r²SCAN single point with density of states (8 atoms, 96 k-points, 1,053-point k-mesh for the density of states): 25 s on 16 vCPUs (Intel Xeon)."]}}